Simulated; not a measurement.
{"formula": "Y6Co2Cu", "space_group": "Immm", "property": "relaxed structure and formation energy", "method": {"name": "r²SCAN", "program": "dft", "known_error": "On magnetic metals in our tests, it missed measured formation enthalpies by 0.08 eV per atom and volumes by 2% on average. Its competing phases and elements may have used any of our builds. Put on one zero, their energies agreed within 0.13 meV per atom in nine of ten, but about one magnetic run in fifty ended in another state."}, "notes": ["A learned potential took the relaxation's first steps, and DFT finished it. No distortion of lower symmetry was looked for, except any that an order of spins or orbitals brings, so the crystal may be unstable against one.", "The hull is built from a list of measured and predicted phases of these elements, in the same method. Most of those were relaxed by a learned potential and then loosely by DFT, which in a few left the potential's cell as it was.", "In our tests the cohesive energies of 22 transition metals missed by 0.4 eV per atom on average, and a compound carries its elements' errors in proportion.", "The states at the Fermi level are averaged over about 0.1 eV.", "A label such as Y1 counts that element's sites, in the structure's order.", "The formation energy is relative to hcp Y (ferromagnetic in r²SCAN, unlike the real metal; the moments lower that metal by about 40 meV per Y atom), ferromagnetic fcc Co (lower in r²SCAN than its usual form) and fcc Cu.", "Our list of phases has no other structure of this formula, so none was compared.", "r²SCAN puts the magnetic metals Cr, Fe and Co too low in energy beside many of their compounds, so one that has been made can seem unstable, most of all where that element is among its competing phases. In our tests, the formation energies of CoSb, Co₂P, Zr₂Co, HfCo₂, FeGe, FeSi and Cr₃Si lay about 0.1 to 0.2 eV per atom above measured ones, but those of Pt's alloys with Cr or Fe (CrPt₃, FePt, FePt₃ and Fe₃Pt) lay about as far below.", "r²SCAN can give a metal moments that are too large, or that the real one lacks, and can choose the wrong order."], "structure": {"cell": {"a": 9.353, "b": 9.57, "c": 9.771}, "sites": [["Y", "8l", 0, 0.3125, 0.2444], ["Y", "8m", 0.1857, 0, 0.1706], ["Y", "8n", 0.2741, 0.3247, 0], ["Co", "4g", 0, 0.1683, 0], ["Co", "4i", 0, 0, 0.389], ["Cu", "2b", 0, 0.5, 0.5], ["Cu", "2d", 0.5, 0, 0.5]], "relaxed_in": "r²SCAN", "before_relaxation": {"source": "a calculated one from the Alexandria database", "space_group": "Immm", "cell": {"a": 9.323, "b": 9.526, "c": 9.785}, "sites": [["Y", "8l", 0, 0.3095, 0.2393], ["Y", "8m", 0.1862, 0, 0.1738], ["Y", "8n", 0.2759, 0.3224, 0], ["Co", "4g", 0, 0.1642, 0], ["Co", "4i", 0, 0, 0.3861], ["Cu", "2b", 0, 0.5, 0.5], ["Cu", "2d", 0.5, 0, 0.5]]}}, "values": {"formation_energy_eV_per_atom": -0.06, "energy_above_hull_meV_per_atom": 45, "cohesive_energy_eV_per_atom": 4.29, "band_gap_eV": 0.0, "states_at_fermi_level_per_eV_per_atom": 0.85, "unenhanced_sommerfeld_coefficient_mJ_per_K2_per_mol_of_atoms": 2.0, "density_g_per_cm3": 5.43, "volume_Å3_per_atom": 24.29, "magnetic_order": "antiferromagnetic", "kind_of_order_is_decided_in_this_method": true, "net_moment_μB_per_formula_unit": 0.0, "dimensions_of_bonding": 3, "is_polar": false, "nearest_neighbours_Å": {"Co–Co": 2.17, "Y–Co": 2.75, "Y–Cu": 2.99}, "neighbours": {"Y1": "2 Co at 2.76 and 3.31 Å, 2 Cu at 2.99 and 3.08 Å and 9 Y at 3.51 to 3.59 Å", "Y2": "3 Co (1 at 2.75 and 2 at 2.90 Å), 10 Y at 3.33 to 3.65 Å and 1 Cu at 3.38 Å", "Y3": "3 Co (2 at 2.91 and 1 at 2.97 Å), 2 Cu at 3.06 and 3.76 Å and 9 Y at 3.36 to 3.65 Å", "Co1": "8 Y (2 at 2.76, 4 at 2.90 and 2 at 2.97 Å), 1 Cu at 3.17 Å and 1 Co at 3.22 Å", "Co2": "1 Co at 2.17 Å and 8 Y (2 at 2.75, 4 at 2.91 and 2 at 3.31 Å)", "Cu1": "12 Y (4 at 3.08, 4 at 3.38 and 4 at 3.76 Å) [icosahedron]", "Cu2": "8 Y (4 at 2.99 and 4 at 3.06 Å) and 2 Co at 3.17 Å"}, "lowest_mixture_of_other_formulas": [{"formula": "YCo", "space_group": "R-3m", "share_of_atoms": 0.444, "formation_energy_eV_per_atom": -0.116, "structure_is_from": "the Materials Project"}, {"formula": "Y", "share_of_atoms": 0.333}, {"formula": "YCu", "space_group": "Pnma", "share_of_atoms": 0.222, "formation_energy_eV_per_atom": -0.242, "structure_is_from": "the Materials Project"}], "energy_above_that_mixture_meV_per_atom": 45}, "notes_on_the_results": {"notes": ["The relaxed crystal is itself among the listed phases, one from Alexandria."]}, "run_times": {"relaxation_and_ground_state": ["The learned potential PET-OMat, first guess at the structure, which DFT may not use (18 atoms): 12 s on 4 vCPUs (AMD EPYC).", "r²SCAN single point, 2 runs (18 atoms): 25 s (96 k-points, light settings) and 45 s (3×3×3 k-mesh, spin-polarised) on 4 vCPUs (AMD EPYC).", "r²SCAN single point, 17 runs (spin-polarised): from 22 s (18 atoms, 96 k-points, light settings) to 2.0 min (36 atoms, 64 k-points, light settings) on 16 vCPUs (AMD EPYC), summing to 17 min.", "r²SCAN relaxation, 2 runs (spin-polarised, 5 steps): 52 s (18 atoms, 96 k-points) and 60 s (36 atoms, 54 k-points) on 16 vCPUs (AMD EPYC).", "r²SCAN single point, 5 runs (spin-polarised, light settings): from 2.4 min (18 atoms, 96 k-points) to 5.8 min (36 atoms, 64 k-points) on 16 vCPUs (AMD EPYC), summing to 17 min.", "r²SCAN single point with band energies (36 atoms, 108 k-points, bands at 84 k-points, spin-polarised): 3.1 min on 16 vCPUs (AMD EPYC).", "Together these used 10 vCPU-hours."]}}